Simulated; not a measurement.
{"series": "Ions by the loss of H from MH2(NMe2), in the gas", "what_changes": "the central atom, M", "about": "These values are gathered from the members' own records, and the series may have further members that aren't given here. A pair of members is compared in the methods that have both. The methods disagree on it if two put it in opposite orders, each by more than any stated margin, and it's otherwise too close to tell if one is within that margin. Signs are counted likewise. A percentage is null where the mean size is within the margin. Agreement between methods doesn't show that they're right.", "quantities": [{"quantity": "the threshold at 0 K of dissociative attachment, with the electron on what is lost, in eV", "methods_and_checks": ["A threshold is the least energy that an electron has to bring for the parts at rest, with no barrier or resonance calculated, and a negative one means that the step gives out energy. Single points in PySCF, in a triple-zeta basis with diffuse functions (quadruple zeta for CCSD(T)), on ωB97X-D3(BJ) structures, with a shared spin–orbit shift and, unless the value is vertical, zero-point energy. A member may never have been made. Each ion has the lowest form that any start reached. Other isomers weren't searched for, and may lie lower. Thresholds of attachment aren't checked against measurements."], "members": [{"member": "e⁻ + BH2(NMe2) → BH(NMe2) + H⁻", "ωB97M-V": 3.82, "PBE0-D3(BJ)": 3.76, "r²SCAN-D4": 3.62, "B2GP-PLYP-D3(BJ)": 3.95, "CCSD(T)": 3.81}, {"member": "e⁻ + AlH2(NMe2) → AlH(NMe2) + H⁻", "ωB97M-V": 2.97, "PBE0-D3(BJ)": 2.85, "r²SCAN-D4": 2.78, "B2GP-PLYP-D3(BJ)": 3.06, "CCSD(T)": 2.93}, {"member": "e⁻ + GaH2(NMe2) → GaH(NMe2) + H⁻", "ωB97M-V": 2.72, "PBE0-D3(BJ)": 2.76, "r²SCAN-D4": 2.69, "B2GP-PLYP-D3(BJ)": 2.91, "CCSD(T)": 2.79}, {"member": "e⁻ + InH2(NMe2) → InH(NMe2) + H⁻", "ωB97M-V": 2.34, "PBE0-D3(BJ)": 2.35, "r²SCAN-D4": 2.25, "B2GP-PLYP-D3(BJ)": 2.46, "CCSD(T)": 2.35}, {"member": "e⁻ + SiH2(NMe2) → SiH(NMe2) + H⁻", "ωB97M-V": 1.27, "PBE0-D3(BJ)": 1.64, "r²SCAN-D4": 1.67, "B2GP-PLYP-D3(BJ)": 1.62, "CCSD(T)": 1.38}, {"member": "e⁻ + GeH2(NMe2) → GeH(NMe2) + H⁻", "ωB97M-V": 0.87, "PBE0-D3(BJ)": 1.13, "r²SCAN-D4": 1.14, "B2GP-PLYP-D3(BJ)": 1.11, "CCSD(T)": 0.92}, {"member": "e⁻ + SnH2(NMe2) → SnH(NMe2) + H⁻", "ωB97M-V": 0.73, "PBE0-D3(BJ)": 0.91, "r²SCAN-D4": 0.91, "B2GP-PLYP-D3(BJ)": 0.84, "CCSD(T)": 0.69}, {"member": "e⁻ + PH2(NMe2) → PH(NMe2) + H⁻", "ωB97M-V": 2.38, "PBE0-D3(BJ)": 2.4, "r²SCAN-D4": 2.3, "B2GP-PLYP-D3(BJ)": 2.53, "CCSD(T)": 2.42}, {"member": "e⁻ + AsH2(NMe2) → AsH(NMe2) + H⁻", "ωB97M-V": 2.08, "PBE0-D3(BJ)": 2.15, "r²SCAN-D4": 2.06, "B2GP-PLYP-D3(BJ)": 2.25, "CCSD(T)": 2.15}, {"member": "e⁻ + SbH2(NMe2) → SbH(NMe2) + H⁻", "ωB97M-V": 1.88, "PBE0-D3(BJ)": 1.95, "r²SCAN-D4": 1.86, "B2GP-PLYP-D3(BJ)": 2.04, "CCSD(T)": 1.94}], "agreement": {"margin": 0.05, "all methods": {"on_each_member's_sign": {"agree": 10, "disagree": 0}, "on_each_pair's_order": {"agree": 44, "disagree": 0, "too_close_to_tell": 1}}, "PBE0-D3(BJ) against ωB97M-V": {"on_each_member's_sign": {"agree": 10, "disagree": 0}, "on_each_pair's_order": {"agree": 44, "disagree": 0, "too_close_to_tell": 1}, "mean_difference": 0.084, "mean_absolute_difference_as_percent_of_the_mean_size": 5.7, "mean_absolute_difference_in_changes_between_members_as_percent_of_their_mean_size": 14.9}, "r²SCAN-D4 against ωB97M-V": {"on_each_member's_sign": {"agree": 10, "disagree": 0}, "on_each_pair's_order": {"agree": 44, "disagree": 0, "too_close_to_tell": 1}, "mean_difference": 0.022, "mean_absolute_difference_as_percent_of_the_mean_size": 7.0, "mean_absolute_difference_in_changes_between_members_as_percent_of_their_mean_size": 19.7}, "B2GP-PLYP-D3(BJ) against ωB97M-V": {"on_each_member's_sign": {"agree": 10, "disagree": 0}, "on_each_pair's_order": {"agree": 44, "disagree": 0, "too_close_to_tell": 1}, "mean_difference": 0.171, "mean_absolute_difference_as_percent_of_the_mean_size": 8.1, "mean_absolute_difference_in_changes_between_members_as_percent_of_their_mean_size": 7.2}, "CCSD(T) against ωB97M-V": {"on_each_member's_sign": {"agree": 10, "disagree": 0}, "on_each_pair's_order": {"agree": 44, "disagree": 0, "too_close_to_tell": 1}, "mean_difference": 0.032, "mean_absolute_difference_as_percent_of_the_mean_size": 2.4, "mean_absolute_difference_in_changes_between_members_as_percent_of_their_mean_size": 5.2}}}, {"quantity": "the threshold at 0 K of dissociative ionisation, in eV", "methods_and_checks": ["A threshold is the least energy that an electron has to bring for the parts at rest, with no barrier or resonance calculated, and a negative one means that the step gives out energy. Single points in PySCF, in a triple-zeta basis with diffuse functions (quadruple zeta for CCSD(T)), on ωB97X-D3(BJ) structures, with a shared spin–orbit shift and, unless the value is vertical, zero-point energy. A member may never have been made. Each ion has the lowest form that any start reached. Other isomers weren't searched for, and may lie lower. The check that follows covers only the members that are marked as within it. On 16 measured thresholds of dissociative ionisation (of halomethanes, three hydrides and three carbonyls), ωB97M-V is off by a mean of 0.25 eV (2.1%), which passes the limit of 3% that was set beforehand, as do its trends."], "members": [{"member": "e⁻ + BH2(NMe2) → BH(NMe2)⁺ + H + 2 e⁻", "ωB97M-V": 10.83, "PBE0-D3(BJ)": 10.83, "r²SCAN-D4": 10.85, "B2GP-PLYP-D3(BJ)": 10.76, "CCSD(T)": 10.9}, {"member": "e⁻ + AlH2(NMe2) → AlH(NMe2)⁺ + H + 2 e⁻", "ωB97M-V": 10.26, "PBE0-D3(BJ)": 10.2, "r²SCAN-D4": 10.29, "B2GP-PLYP-D3(BJ)": 10.18, "CCSD(T)": 10.31}, {"member": "e⁻ + GaH2(NMe2) → GaH(NMe2)⁺ + H + 2 e⁻", "ωB97M-V": 10.02, "PBE0-D3(BJ)": 9.92, "r²SCAN-D4": 10.05, "B2GP-PLYP-D3(BJ)": 9.91, "CCSD(T)": 10.08}, {"member": "e⁻ + InH2(NMe2) → InH(NMe2)⁺ + H + 2 e⁻", "ωB97M-V": 9.56, "PBE0-D3(BJ)": 9.41, "r²SCAN-D4": 9.5, "B2GP-PLYP-D3(BJ)": 9.39, "CCSD(T)": 9.55}, {"member": "e⁻ + SiH2(NMe2) → SiH(NMe2)⁺ + H + 2 e⁻", "ωB97M-V": 10.14, "PBE0-D3(BJ)": 10.14, "r²SCAN-D4": 10.16, "B2GP-PLYP-D3(BJ)": 10.06, "CCSD(T)": 10.18}, {"member": "e⁻ + GeH2(NMe2) → GeH(NMe2)⁺ + H + 2 e⁻", "ωB97M-V": 9.97, "PBE0-D3(BJ)": 9.93, "r²SCAN-D4": 10.0, "B2GP-PLYP-D3(BJ)": 9.85, "CCSD(T)": 9.98}, {"member": "e⁻ + SnH2(NMe2) → SnH(NMe2)⁺ + H + 2 e⁻", "ωB97M-V": 9.22, "PBE0-D3(BJ)": 9.11, "r²SCAN-D4": 9.2, "B2GP-PLYP-D3(BJ)": 9.12, "CCSD(T)": 9.28}, {"member": "e⁻ + PH2(NMe2) → PH(NMe2)⁺ + H + 2 e⁻", "ωB97M-V": 9.78, "PBE0-D3(BJ)": 9.79, "r²SCAN-D4": 9.78, "B2GP-PLYP-D3(BJ)": 9.67, "CCSD(T)": 9.76}, {"member": "e⁻ + AsH2(NMe2) → AsH(NMe2)⁺ + H + 2 e⁻", "ωB97M-V": 9.61, "PBE0-D3(BJ)": 9.56, "r²SCAN-D4": 9.56, "B2GP-PLYP-D3(BJ)": 9.44, "CCSD(T)": 9.54}, {"member": "e⁻ + SbH2(NMe2) → SbH(NMe2)⁺ + H + 2 e⁻", "ωB97M-V": 9.44, "PBE0-D3(BJ)": 9.32, "r²SCAN-D4": 9.31, "B2GP-PLYP-D3(BJ)": 9.19, "CCSD(T)": 9.3}], "agreement": {"margin": 0.05, "all methods": {"on_each_member's_sign": {"agree": 10, "disagree": 0}, "on_each_pair's_order": {"agree": 42, "disagree": 0, "too_close_to_tell": 3}}, "PBE0-D3(BJ) against ωB97M-V": {"on_each_member's_sign": {"agree": 10, "disagree": 0}, "on_each_pair's_order": {"agree": 43, "disagree": 0, "too_close_to_tell": 2}, "mean_difference": -0.062, "mean_absolute_difference_as_percent_of_the_mean_size": 0.6, "mean_absolute_difference_in_changes_between_members_as_percent_of_their_mean_size": 12.3}, "r²SCAN-D4 against ωB97M-V": {"on_each_member's_sign": {"agree": 10, "disagree": 0}, "on_each_pair's_order": {"agree": 43, "disagree": 0, "too_close_to_tell": 2}, "mean_difference": -0.013, "mean_absolute_difference_as_percent_of_the_mean_size": 0.4, "mean_absolute_difference_in_changes_between_members_as_percent_of_their_mean_size": 10.6}, "B2GP-PLYP-D3(BJ) against ωB97M-V": {"on_each_member's_sign": {"agree": 10, "disagree": 0}, "on_each_pair's_order": {"agree": 43, "disagree": 0, "too_close_to_tell": 2}, "mean_difference": -0.126, "mean_absolute_difference_as_percent_of_the_mean_size": 1.3, "mean_absolute_difference_in_changes_between_members_as_percent_of_their_mean_size": 11.2}, "CCSD(T) against ωB97M-V": {"on_each_member's_sign": {"agree": 10, "disagree": 0}, "on_each_pair's_order": {"agree": 42, "disagree": 0, "too_close_to_tell": 3}, "mean_difference": 0.005, "mean_absolute_difference_as_percent_of_the_mean_size": 0.5, "mean_absolute_difference_in_changes_between_members_as_percent_of_their_mean_size": 13.9}}}, {"quantity": "the threshold at 0 K of dissociative attachment, with the electron on what remains, in eV", "methods_and_checks": ["A threshold is the least energy that an electron has to bring for the parts at rest, with no barrier or resonance calculated, and a negative one means that the step gives out energy. Single points in PySCF, in a triple-zeta basis with diffuse functions (quadruple zeta for CCSD(T)), on ωB97X-D3(BJ) structures, with a shared spin–orbit shift and, unless the value is vertical, zero-point energy. A member may never have been made. Each ion has the lowest form that any start reached. Other isomers weren't searched for, and may lie lower. Thresholds of attachment aren't checked against measurements."], "members": [{"member": "e⁻ + BH2(NMe2) → BH(NMe2)⁻ + H", "ωB97M-V": 4.62, "PBE0-D3(BJ)": 4.56, "r²SCAN-D4": 4.55, "B2GP-PLYP-D3(BJ)": 4.67, "CCSD(T)": 4.57}, {"member": "e⁻ + AlH2(NMe2) → AlH(NMe2)⁻ + H", "ωB97M-V": 2.59, "PBE0-D3(BJ)": 2.45, "r²SCAN-D4": 2.55, "B2GP-PLYP-D3(BJ)": 2.63, "CCSD(T)": 2.55}, {"member": "e⁻ + GaH2(NMe2) → GaH(NMe2)⁻ + H", "ωB97M-V": 2.13, "PBE0-D3(BJ)": 2.08, "r²SCAN-D4": 2.12, "B2GP-PLYP-D3(BJ)": 2.18, "CCSD(T)": 2.18}, {"member": "e⁻ + InH2(NMe2) → InH(NMe2)⁻ + H", "ωB97M-V": 1.43, "PBE0-D3(BJ)": 1.33, "r²SCAN-D4": 1.33, "B2GP-PLYP-D3(BJ)": 1.34, "CCSD(T)": 1.38}, {"member": "e⁻ + SiH2(NMe2) → SiH(NMe2)⁻ + H", "ωB97M-V": 2.05, "PBE0-D3(BJ)": 2.03, "r²SCAN-D4": 2.08, "B2GP-PLYP-D3(BJ)": 2.12, "CCSD(T)": 2.04}, {"member": "e⁻ + GeH2(NMe2) → GeH(NMe2)⁻ + H", "ωB97M-V": 1.41, "PBE0-D3(BJ)": 1.38, "r²SCAN-D4": 1.42, "B2GP-PLYP-D3(BJ)": 1.43, "CCSD(T)": 1.41}, {"member": "e⁻ + SnH2(NMe2) → SnH(NMe2)⁻ + H", "ωB97M-V": 0.89, "PBE0-D3(BJ)": 0.84, "r²SCAN-D4": 0.89, "B2GP-PLYP-D3(BJ)": 0.82, "CCSD(T)": 0.83}, {"member": "e⁻ + PH2(NMe2) → PH(NMe2)⁻ + H", "ωB97M-V": 2.4, "PBE0-D3(BJ)": 2.36, "r²SCAN-D4": 2.35, "B2GP-PLYP-D3(BJ)": 2.4, "CCSD(T)": 2.37}, {"member": "e⁻ + AsH2(NMe2) → AsH(NMe2)⁻ + H", "ωB97M-V": 1.91, "PBE0-D3(BJ)": 1.9, "r²SCAN-D4": 1.91, "B2GP-PLYP-D3(BJ)": 1.91, "CCSD(T)": 1.9}, {"member": "e⁻ + SbH2(NMe2) → SbH(NMe2)⁻ + H", "ωB97M-V": 1.49, "PBE0-D3(BJ)": 1.46, "r²SCAN-D4": 1.49, "B2GP-PLYP-D3(BJ)": 1.49, "CCSD(T)": 1.47}], "agreement": {"margin": 0.05, "all methods": {"on_each_member's_sign": {"agree": 10, "disagree": 0}, "on_each_pair's_order": {"agree": 43, "disagree": 0, "too_close_to_tell": 2}}, "PBE0-D3(BJ) against ωB97M-V": {"on_each_member's_sign": {"agree": 10, "disagree": 0}, "on_each_pair's_order": {"agree": 43, "disagree": 0, "too_close_to_tell": 2}, "mean_difference": -0.053, "mean_absolute_difference_as_percent_of_the_mean_size": 2.5, "mean_absolute_difference_in_changes_between_members_as_percent_of_their_mean_size": 4.0}, "r²SCAN-D4 against ωB97M-V": {"on_each_member's_sign": {"agree": 10, "disagree": 0}, "on_each_pair's_order": {"agree": 43, "disagree": 0, "too_close_to_tell": 2}, "mean_difference": -0.023, "mean_absolute_difference_as_percent_of_the_mean_size": 1.5, "mean_absolute_difference_in_changes_between_members_as_percent_of_their_mean_size": 4.3}, "B2GP-PLYP-D3(BJ) against ωB97M-V": {"on_each_member's_sign": {"agree": 10, "disagree": 0}, "on_each_pair's_order": {"agree": 44, "disagree": 0, "too_close_to_tell": 1}, "mean_difference": 0.007, "mean_absolute_difference_as_percent_of_the_mean_size": 1.9, "mean_absolute_difference_in_changes_between_members_as_percent_of_their_mean_size": 5.5}, "CCSD(T) against ωB97M-V": {"on_each_member's_sign": {"agree": 10, "disagree": 0}, "on_each_pair's_order": {"agree": 44, "disagree": 0, "too_close_to_tell": 1}, "mean_difference": -0.022, "mean_absolute_difference_as_percent_of_the_mean_size": 1.5, "mean_absolute_difference_in_changes_between_members_as_percent_of_their_mean_size": 3.4}}}]}